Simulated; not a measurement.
{"formula": "Ta1.5Nb0.5GaC", "space_group": "P6_3/mmc", "property": "random alloy", "of": {"alloy": "(Ta1-xNbx)2GaC", "x": 0.25}, "method": {"name": "r²SCAN on a special quasirandom cell of 56 atoms, at 0 K and without the entropy of mixing", "program": "The DFT code, and icet 4.0 for the arrangement", "known_error": "We have no test on such alloys, and in our tests on eight alloys of two metals, the mixing energy missed the measured or fitted one by 17 meV per atom on average, and by 48 in Cu–Au."}, "notes": ["Neither end member was found to have moments, and the cell was calculated without spin.", "The distances are means over each shared site's 3 nearest atoms.", "The formation energy is relative to bcc Ta, bcc Nb, α-Ga and graphite."], "values": {"mixing_energy_meV_per_atom": -2.3, "interaction_parameter_eV_per_shared_site": -0.025, "formation_energy_eV_per_atom": -0.586, "density_g_per_cm3": 11.65, "volume_Å3_per_atom": 14.24, "volume_above_vegards_law_percent": 0.0, "mean_nearest_neighbour_distances_Å": {"Ta–C": 2.17, "Nb–C": 2.19}}, "structure": {"cell": {"a": 3.115, "c": 13.556}, "sites": [[{"Ta": 0.75, "Nb": 0.25}, "4f", "1/3", "2/3", 0.5907], ["Ga", "2c", "1/3", "2/3", 0.25], ["C", "2a", 0, 0, 0]], "relaxed_in": "r²SCAN", "starting_structure": "one between the relaxed Ta2GaC and Nb2GaC, both begun in the structure of Ta2GaC, which is a calculated one from the Materials Project"}, "ground_state": {"method": "r²SCAN", "program": "dft", "energy_above_hull_meV_per_atom": 8}, "notes_on_the_results": {"notes": ["Among measured and predicted phases the hull is of Ta2C (P-3m1), Nb5Ga13 (Cmmm), Ta3GaC2 (P6_3/mmc) and TaNb2GaC2 (P6_3/mmc), and lies 10 meV per atom below the end members in this structure, from which the mixing energy is taken.", "The mixing energy takes the end members on the cell's own k-points, and would be −3.1 meV per atom with them on their usual meshes. In our tests on small cells of metals, the k-points left errors of up to 4 meV per atom in the mixing energy.", "The structure is the supercell's average, in Ta2GaC's symmetry, and the atoms lie up to 0.03 Å from its sites. A learned potential took the relaxation's first steps, and DFT finished it.", "Another structure of this formula, one from OQMD in space group P3m1, is level with the crystal, and has nearly the same volume."]}, "run_times": {"this_property": ["r²SCAN single point, 5 runs (8 atoms): from 5 s (363 k-points, light settings) to 18 s (1,024 k-points) on 4 vCPUs (Intel Xeon), summing to 50 s.", "r²SCAN relaxation (8 atoms, 432 k-points, 6 steps): 11 s on 4 vCPUs (Intel Xeon).", "r²SCAN single point with band energies (8 atoms, 507 k-points, bands at 164 k-points): 15 s on 4 vCPUs (Intel Xeon 6975P-C).", "r²SCAN single point with density of states (8 atoms, 300 k-points, 2,400-point k-mesh for the density of states): 9 s on 4 vCPUs (Intel Xeon 6975P-C).", "r²SCAN+SOC single point with density of states (8 atoms, 300 k-points, 2,400-point k-mesh for the density of states): 32 s on 4 vCPUs (AMD EPYC).", "The learned potential PET-MAD, first guess at the structure, which DFT may not use (8 atoms): 12 s on 4 vCPUs (AMD EPYC).", "r²SCAN single point, 5 runs (8 atoms): from 8 s (363 k-points, light settings) to 20 s (1,024 k-points) on 4 vCPUs (Intel Xeon), summing to 62 s.", "r²SCAN single point, 3 runs: from 24 s (8 atoms, 840 k-points) to 3.2 min (56 atoms, 120 k-points) on 16 vCPUs (Intel Xeon), summing to 4.2 min.", "r²SCAN relaxation (8 atoms, 432 k-points, 5 steps): 16 s on 4 vCPUs (Intel Xeon).", "r²SCAN relaxation (56 atoms, 60 k-points, 4 steps): 3.8 min on 16 vCPUs (Intel Xeon).", "r²SCAN single point with band energies (8 atoms, 441 k-points, bands at 164 k-points): 28 s on 4 vCPUs (Intel Xeon).", "The learned potential PET-MAD, relaxations of the shaken end members, with the choice of their supercell (56 atoms): 34 s on 4 vCPUs (AMD EPYC).", "icet and the learned potential PET-MAD, search for a special quasirandom structure, and its relaxation to start DFT from (56 atoms): 28 s on 4 vCPUs (AMD EPYC).", "Together these used 2.5 vCPU-hours.", "Of these, the runs added for a random alloy's supercell (methods run: r²SCAN, a learned potential) used 2.4 vCPU-hours.", "A calculation may also rest on runs that weren't added for it.", "Its runs, timed or not, include those on its pure end members."]}}